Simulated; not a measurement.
{"formula": "Ba4HfTi3O12", "space_group": "I4mm", "property": "effective masses", "method": {"name": "r²SCAN without spin–orbit coupling or phonons, as the bare bands' conductivity masses, averaged over each edge's carriers at 300 K", "program": "The DFT code and BoltzTraP2 26.3.1", "known_error": "In our tests against HSE06 with spin–orbit coupling, r²SCAN's mean masses were 8% off for the electrons of 12 semiconductors and 13% off for the holes of nine, which were mostly too light."}, "notes": ["A carrier's mass is the harmonic mean over directions.", "The distance to the next band is the least at one k-point, among the states within 0.1 eV of the edge.", "Values are capped at 50 mₑ. A heavier mass is only rough, and the interpolation's noise can make it far too light.", "The calculated cell is nearly 4 copies of a smaller one. That folds the bands, so the next band can be the same one, brought from another wavevector.", "The remaining notes are on the crystal's structure and ground state.", "The gap in r²SCAN is typically 20 to 30% too narrow, by our tests."], "values": {"electron_mass_mₑ": 0.75, "electron_masses_by_direction_mₑ": {"in the ab plane": 0.52, "along c": 8.5}, "electron_density_of_states_mass_mₑ": 1.2, "effective_density_of_conduction_states_at_300_K_per_cm3": 3.4e+19, "distance_to_the_next_conduction_band_eV": 0.15, "hole_mass_mₑ": 1.7, "hole_masses_by_direction_mₑ": {"in the ab plane": 1.1, "along c": "over 50"}, "hole_density_of_states_mass_mₑ": 3.1, "effective_density_of_valence_states_at_300_K_per_cm3": 1.4e+20, "distance_to_the_next_valence_band_eV": 0.08}, "structure": {"cell": {"a": 8.061, "c": 8.185}, "sites": [["Ba", "8c", 0.2493, 0.2493, 0], ["Hf", "2a", 0, 0, 0.2527], ["Ti", "2a", 0, 0, 0.7507], ["Ti", "4b", 0, 0.5, 0.2377], ["O", "2a", 0, 0, 0.0001], ["O", "2a", 0, 0, 0.5129], ["O", "4b", 0, 0.5, 0.0154], ["O", "8d", 0.2496, 0, 0.7557], ["O", "8d", 0.2574, 0, 0.2584]], "relaxed_in": "r²SCAN", "starting_structure": "an ordered model of a disordered alloy, made by putting other elements into a structure from the Materials Project or the Crystallography Open Database and relaxing it with the learned potential PET-OMat"}, "ground_state": {"method": "r²SCAN", "program": "dft", "energy_above_hull_meV_per_atom": 8, "magnetic_order": "none"}, "notes_on_the_results": {"notes": ["Holes: 1.15 mₑ in the ab plane and 54 along c, with a harmonic mean of 1.71. Their density-of-states mass, with all bands and valleys, is 3.09 mₑ. At the edge's own wavevector, the next band lies 0.18 eV lower. Among the states within 0.1 eV of the edge, that vertical distance falls to about 0.08 eV."]}, "run_times": {"this_property": ["r²SCAN single point with band energies, 2 runs (20 atoms, 32 k-points): 14 s (bands at 19 k-points) and 16 s (bands at 27 k-points) on 4 vCPUs (AMD EPYC).", "r²SCAN single point with band energies, 4 runs (20 atoms, 32 k-points): from 27 s (bands at 134 k-points) to 47 s (bands at 320 k-points) on 16 vCPUs (AMD EPYC), summing to 2.4 min.", "BoltzTraP2, band interpolation and Boltzmann transport (20 atoms, 9 bands, 404 irreducible k-points): 14 s on 4 vCPUs (AMD EPYC).", "Together these used 42 vCPU-minutes."]}}